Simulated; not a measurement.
{"formula": "CdV2O6", "space_group": "C2/m", "property": "lattice thermal conductivity", "of": {"temperature_K": 600}, "method": {"name": "the phonons' Boltzmann equation with three-phonon, four-phonon and isotope scattering, and wave-like tunnelling between branches, on forces from r²SCAN", "program": "The DFT code, phono3py 4.13 and FourPhonon 1.3, with our own scripts for the force constants", "known_error": "In our test of r²SCAN near 300 K on 7 crystals with such strongly damped phonons, it was typically a factor of 1.4 from the measured value, and mostly too low."}, "notes": ["The conductivity is a mean over directions, for the perfect lattice as it is at 0 K, whether or not that survives to this temperature.", "The force constants were fitted to the forces in 158 randomly displaced supercells, with Born charges found by perturbation theory with r²SCAN.", "The strongest bonds set the cubic forces' share, which says little of a loosely held atom.", "The carriers' medians are weighted by the heat that each mode carries, and that of the free path needn't be the product of the other two. These medians follow whichever modes still carry the heat, so more scattering can raise them.", "The carriers' speed along a direction is only its part that way, and the figures that name no direction are of the mean.", "Branches are counted from the lowest at each wavevector.", "The phonons' mesh has 1,050 wavevectors, and a listed mode's share of the heat is that of all its equivalent wavevectors together. The modes nearest Γ also stand for the longer waves that the mesh misses, so their shares, and those of the lowest frequencies, depend on the mesh. The four-phonon rates are sampled at random, so the lifetime and share of a mode that is scattered mostly that way can be far off.", "Tunnelling between branches is in the conductivity, and is left out of the shares of the heat and of the medians.", "An element's sites are numbered in the order in which the structure lists them.", "Wavevectors q are in the reciprocal axes of the conventional cell.", "The remaining notes are on the crystal's structure and ground state.", "In our tests on thirteen oxides of pentavalent V, the gap in r²SCAN was from 13% narrower than the measured one to 30% wider, and more often wider."], "caution": "Some of these results are doubtful; see the notes after them.", "values": {"conductivity_W_per_m_K": 2.6, "conductivity_by_axis_W_per_m_K": {"a": 1.8, "b": 4.1, "c": 1.9}, "principal_conductivities_W_per_m_K": [1.8, 1.9, 4.1], "isotopically_pure_conductivity_W_per_m_K": 2.6, "conductivity_in_100_nm_grains_W_per_m_K": 2.4, "conductivity_by_axis_within_one_100_nm_grain_W_per_m_K": {"a": 1.7, "b": 3.8, "c": 1.8}, "frequency_below_which_heat_is_carried_in_100_nm_grains_cm-1": {"50%": 144, "90%": 688}, "percent_of_heat_by_the_lowest_three_branches_in_100_nm_grains": 43, "lattice_thermal_diffusivity_mm2_per_s": 0.82, "isochoric_heat_capacity_MJ_per_m3_K": 3.16, "heat_carriers": {"median_free_path_nm": 1.8, "median_speed_km_per_s": 2.9, "median_lifetime_ps": 0.73, "percent_of_heat_capacity_that_carries_half_the_heat": 6.0}, "heat_carriers_along_the_best_direction": {"median_speed_km_per_s": 2.6, "median_lifetime_ps": 0.52, "percent_of_heat_capacity_that_carries_half_the_heat": 4.0}, "heat_carriers_along_the_worst_direction": {"median_speed_km_per_s": 1.9, "median_lifetime_ps": 0.8, "percent_of_heat_capacity_that_carries_half_the_heat": 1.5}, "frequency_below_which_heat_is_carried_cm-1": {"50%": 119, "90%": 670}, "percent_of_heat_by_frequency_cm-1": {"0 to 100": 46, "100 to 200": 18, "200 to 300": 6, "300 to 400": 7, "400 to 500": 5, "500 to 600": 4, "600 to 700": 5, "700 to 800": 3, "800 to 900": 4, "over 900": 1}, "percent_of_heat_by_branch": {"1": 14, "2": 20, "3": 14, "4": 4, "5": 4, "6": 3, "7 to 27": 41}, "modes_that_carry_the_most_heat": [{"branch": 2, "at": "q = (1/5, 0, −1/7)", "equivalent_wavevectors": 2, "frequency_cm-1": 25, "speed_km_per_s": 2.9, "lifetime_ps": 38, "percent_of_heat": 2.4}, {"branch": 1, "at": "q = (0, 1/15, 0)", "equivalent_wavevectors": 2, "frequency_cm-1": 18, "speed_km_per_s": 3.0, "lifetime_ps": 35, "percent_of_heat": 1.9}, {"branch": 2, "at": "q = (0, 1/15, 0)", "equivalent_wavevectors": 2, "frequency_cm-1": 23, "speed_km_per_s": 3.7, "lifetime_ps": 21, "percent_of_heat": 1.8}, {"branch": 2, "at": "q = (1/5, 0, 0)", "equivalent_wavevectors": 2, "frequency_cm-1": 28, "speed_km_per_s": 3.5, "lifetime_ps": 15, "percent_of_heat": 1.4}, {"branch": 3, "at": "q = (0, 1/15, 0)", "equivalent_wavevectors": 2, "frequency_cm-1": 42, "speed_km_per_s": 6.0, "lifetime_ps": 6.3, "percent_of_heat": 1.4}, {"branch": 2, "at": "q = (0, 0, 1/7)", "equivalent_wavevectors": 2, "frequency_cm-1": 24, "speed_km_per_s": 3.3, "lifetime_ps": 15, "percent_of_heat": 1.2}, {"branch": 3, "at": "q = (0, 1/15, 1/7)", "equivalent_wavevectors": 4, "frequency_cm-1": 55, "speed_km_per_s": 5.3, "lifetime_ps": 3.1, "percent_of_heat": 1.1}, {"branch": 1, "at": "q = (1/5, 1/15, −1/7)", "equivalent_wavevectors": 4, "frequency_cm-1": 31, "speed_km_per_s": 2.9, "lifetime_ps": 10, "percent_of_heat": 1.0}], "heat_capacity_weighted_anharmonic_linewidth_percent_of_frequency": 6.7, "cubic_forces_at_classical_thermal_displacements_percent_of_harmonic": 21, "four_phonon_percent_of_heat_carrying_phonons_scattering": 18, "tunnelling_percent_of_conductivity": 26}, "structure": {"cell": {"a": 9.403, "b": 3.538, "c": 6.979, "beta": 112.48}, "sites": [["Cd", "2a", 0, 0, 0], ["V", "4i", 0.1863, 0, 0.6398], ["O", "4i", 0.0298, 0, 0.6976], ["O", "4i", 0.3051, 0, 0.4361], ["O", "4i", 0.3338, 0, 0.8706]], "relaxed_in": "r²SCAN", "starting_structure": "a measured one from the Crystallography Open Database"}, "ground_state": {"method": "r²SCAN", "program": "dft", "energy_above_hull_meV_per_atom": 0, "magnetic_order": "none"}, "notes_on_the_results": {"notes": ["The direction of the lowest principal value lies 19° from the normal to b and c.", "The conductivity would be 18% higher without four-phonon scattering, and 1% lower in the relaxation-time approximation.", "Our own correction for the longest sound waves, which phono3py's mesh samples poorly, gives 6% of the conductivity.", "The grains' walls are taken to scatter every phonon. The conductivity in grains includes 0.68 W/(m K) of tunnelling, which was calculated again with the walls' scattering added to the modes' widths. The values by axis within one grain include tunnelling.", "Tunnelling isn't calculated again for the mean values without four-phonon scattering and with one isotope of each element, but is held at 0.68 W/(m K).", "By the fitted force constants, the lowest optical mode at Γ is 115 cm⁻¹, moving the atoms mostly along b, with 58% of its kinetic energy on Cd, 26% on V and 16% on O; and the lowest mode of the waves that double the cell, at q = (0, 0, 1/2), is 51 cm⁻¹, with 52% of its kinetic energy on Cd, 27% on V and 21% on O (10% on O3). A mode can be low because its atoms are heavy, so these shares needn't show which atom is held most loosely.", "At 600 K its phonons are strongly damped. Heat then also shifts their frequencies, which is left out, and can change the value by a third or more.", "A separate calculation of its harmonic spectrum, by frozen waves, found no imaginary mode at its own wavevectors."]}, "run_times": {"this_property": ["Drawing of randomly displaced supercells: 2 s on 4 vCPUs (AMD EPYC).", "r²SCAN single point, 148 runs: from 7 s (27 atoms, 2×2×2 k-mesh) to 24 s (27 atoms, 24 k-points) on 4 vCPUs (AMD EPYC), summing to 38 min.", "r²SCAN single point, 14 runs (45 atoms, 12 k-points): 8 to 11 s each on 16 vCPUs (AMD EPYC), summing to 2.1 min.", "r²SCAN DFPT permittivity and Born charges with their ground state (9 atoms, 144 k-points, further k-points of its own for the field's response): 10 s on 16 vCPUs (AMD EPYC).", "phono3py and FourPhonon, phonon Boltzmann transport with three-phonon scattering and randomly sampled four-phonon processes, after a fit of force constants to given forces (9 atoms, 1,050 three-phonon q-points): 5.6 min on 16 vCPUs (AMD EPYC).", "Together these used 4.6 vCPU-hours."]}}